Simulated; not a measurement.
{"formula": "Sr2Cr2F10·H2O", "space_group": "Cmce", "property": "Bader charges", "method": {"name": "r²SCAN+U (U = 1 eV on Cr), with Bader's analysis of the density", "program": "our DFT code", "known_error": "In our tests on over 100 crystals, our DFT code's and VASP's mean charges of an element differed by 0.01 e in the median, and by about 0.3 e at most, in perchlorates, where our DFT code's match a calculation with all the electrons."}, "notes": ["A Bader charge is not an oxidation state: in a salt it's usually smaller, and in an alloy it also counts how the atoms share the space.", "Our own script averages the atoms' charges, and gives any maximum of the density on a bond between two like atoms of a non-metal or metalloid to those atoms.", "The remaining notes are on the crystal's structure and ground state.", "In our tests on five chlorides and bromides, the gap in r²SCAN with a U was up to 1.5 eV too narrow. We have tested no fluoride, whose gap may be several eV too narrow.", "r²SCAN+U can choose the wrong magnetic order, or give one to a crystal that really has none."], "caution": "The crystal's structure or ground state is in some doubt; see the notes after the results.", "values": {"mean_charges_e": {"Sr": 1.75, "Cr": 2.06, "O": -1.24, "H": 0.66, "F": -0.77}, "mean_basin_volumes_Å3": {"Sr": 16.2, "Cr": 7.6, "O": 15.6, "H": 1.4, "F": 14.0}}, "structure": {"cell": {"a": 7.776, "b": 19.723, "c": 10.746}, "sites": [["Sr", "8e", 0.25, 0.2188, 0.25], ["Sr", "8f", 0, 0.1183, 0.5469], ["Cr", "8e", 0.25, 0.0343, 0.25], ["Cr", "8f", 0, 0.1841, 0.9338], ["O", "8f", 0, 0.085, 0.9546], ["H", "16g", 0.103, 0.0615, 0.9235], ["F", "8f", 0, 0.0308, 0.2128], ["F", "8f", 0, 0.1797, 0.7554], ["F", "8f", 0, 0.1988, 0.1105], ["F", "8f", 0, 0.2191, 0.3998], ["F", "16g", 0.202, 0.1046, 0.3653], ["F", "16g", 0.2104, 0.0339, 0.6271], ["F", "16g", 0.2423, 0.1885, 0.9225]], "relaxed_in": "r²SCAN+U (U = 1 eV on Cr)", "starting_structure": "a measured one from the Crystallography Open Database"}, "ground_state": {"method": "r²SCAN+U", "program": "our DFT code", "energy_above_hull_meV_per_atom": 0, "magnetic_order": "antiferromagnetic", "kind_of_order_is_decided_in_this_method": false}, "notes_on_the_results": {"notes": ["The remaining notes are on the crystal's structure and ground state.", "The magnetic order is undecided, since the lowest states are too close to rank with confidence.", "The gap depends on the order: in r²SCAN+U and on the same k-points, another state, with a net moment of 3.0 μB per formula unit, has a gap that is 0.08 eV narrower."]}, "run_times": {"this_property": ["Our DFT code, r²SCAN+U single point with Bader charges (68 atoms, 48 k-points, spin-polarised): 6.1 min on 16 vCPUs (Intel Xeon)."]}}